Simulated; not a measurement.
{"formula": "Sr2NF", "space_group": "R3m", "property": "elastic stiffness", "method": {"name": "r²SCAN, from the stresses under strains of about 1% with the atoms relaxed, at 0 K", "program": "dft", "known_error": "In our tests of r²SCAN on semiconductors and insulators without moments, the bulk modulus was typically 6% from the measured one (167 crystals), and the shear modulus 4%, mostly too high (57)."}, "notes": ["The constants are the independent ones, in Voigt's notation, with x along a and y in the plane of a and b.", "The remaining notes are on the crystal's structure and ground state.", "The gap in r²SCAN is typically 20 to 30% too narrow, by our tests."], "structure": {"cell": {"a": 3.703, "c": 19.242}, "sites": [["Sr", "3a", 0, 0, 0], ["Sr", "3a", 0, 0, 0.1886], ["N", "3a", 0, 0, 0.5937], ["F", "3a", 0, 0, 0.422]], "relaxed_in": "r²SCAN", "starting_structure": "a calculated one from the Alexandria database"}, "values": {"bulk_modulus_GPa": null, "shear_modulus_GPa": null, "young_modulus_GPa": null, "poisson_ratio": null, "elastically_stable": false, "elastic_constants_GPa": {"C11": 118, "C12": 37.1, "C13": 15.9, "C33": 120, "C44": -4.6, "C14": -6.1}, "density_g_per_cm3": 4.54}, "ground_state": {"method": "r²SCAN", "program": "dft", "energy_above_hull_meV_per_atom": 60, "magnetic_order": "none"}, "notes_on_the_results": {"notes": ["The crystal is mechanically unstable, and has no moduli: a strain in the proportions ε₁ = 0.1, ε₂ = −0.1, ε₄ = 1 lowers its energy.", "The remaining notes are on the crystal's structure and ground state.", "The crystal lies 60 meV per atom above another structure of this formula, one built by analogy in space group R-3m."]}, "run_times": {"this_property": ["r²SCAN relaxation in a fixed cell for the elastic constants, 5 runs (4 atoms, 256 k-points): from 9 s (1 step) to 28 s (4 steps) on 4 vCPUs (Intel Xeon), summing to 1.8 min."]}}